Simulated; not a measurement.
{"formula": "LaMgAgGe2", "space_group": "I-4m2", "property": "electric field gradients and quadrupole couplings", "method": {"name": "r²SCAN", "program": "dft", "known_error": "In our tests on 74 crystals, 83 quadrupole couplings of various elements lay typically 10% from the measured ones, and within 25% four times in five, though small ones can be far off."}, "notes": ["The gradients are for atoms at rest. Vzz is the tensor's principal value of largest size. A coupling is the size of eQVzz/h, for the isotope's tabulated quadrupole moment Q (Stone, IAEA, INDC(NDS)-0833, 2021)."], "caution": "Some of these results are doubtful; see the notes after them.", "values": {"sites": {"La": {"Vzz_1e21_V_per_m2": 5.05, "asymmetry": 0.0, "Vzz_axis": "along c", "isotope": "139La", "quadrupole_coupling_size_MHz": 25.2, "highest_NQR_line_MHz": 5.39}, "Mg": {"Vzz_1e21_V_per_m2": -0.75, "asymmetry": 0.0, "isotope": "25Mg", "quadrupole_coupling_size_MHz": 3.59, "highest_NQR_line_MHz": 1.08}, "Ag": {"Vzz_1e21_V_per_m2": -2.8, "asymmetry": 0.0}, "Ge": {"Vzz_1e21_V_per_m2": 10.2, "asymmetry": 0.65, "isotope": "73Ge", "quadrupole_coupling_size_MHz": 48.3, "highest_NQR_line_MHz": 7.76}}}, "structure": {"cell": {"a": 4.342, "c": 11.403}, "sites": [["La", "2a", 0, 0, 0], ["Mg", "2c", 0, 0.5, 0.25], ["Ag", "2d", 0, 0.5, 0.75], ["Ge", "4e", 0, 0, 0.3906]], "relaxed_in": "r²SCAN", "starting_structure": "a calculated one from the Alexandria database"}, "ground_state": {"method": "r²SCAN", "program": "dft", "energy_above_hull_meV_per_atom": 4, "magnetic_order": "none"}, "notes_on_the_results": {"notes": ["At Mg, Ag and Ge, a coarser mesh of k-points may change the gradient by up to a quarter, or by 0.04 × 10²¹ V/m² where it is small."]}, "run_times": {"this_property": ["r²SCAN single point with electric field gradients, 2 runs (5 atoms): 30 s (1,728 k-points) and 67 s (4,000 k-points) on 4 vCPUs (AMD EPYC)."]}}